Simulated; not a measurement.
{"formula": "ZnInGaO4", "space_group": "Cmcm", "property": "core-level binding energy in X-ray photoemission", "of": {"line": "O 1s"}, "method": {"name": "HSE06 without the valence electrons' spin–orbit coupling, with a core electron taken out of one atom in a supercell of 56 atoms, and the valence electrons relaxed (ΔSCF)", "program": "dft", "known_error": "In our tests without moments, this calculation in HSE06 missed 25 measured lines of B to Ti by 0.45 eV on average, mostly on the low side."}, "notes": ["The hole leaves the supercell charged. The DFT code adds 0.57 eV for its periodic images, with the electrons' permittivity of 4.0 to 4.2 that it gives in r²SCAN.", "Counted from the valence band's top, an energy tells as much of that top as of the atom's charge, and a spectrum that is counted from the Fermi level would lie higher.", "The sites of O are numbered as the structure lists them, and a value without a site is the mean over its atoms.", "The energies are the calculation's own, with no measured line to set their scale. In the supercell, the DFT code's search for a lower state of the electrons was off. Satellites, vibrations and surfaces are left out.", "The remaining notes are on the crystal's structure and ground state.", "The gap of an oxide of Zn, Cd, In or tetravalent Sn in r²SCAN is often half the real one."], "caution": "The crystal's structure or ground state is in some doubt; see the notes after the results.", "values": {"binding_energy_from_the_valence_band_top_eV": 527.16, "binding_energy_from_the_valence_band_top_by_site_eV": {"O1": 527.0, "O2": 527.33}, "counted_from": "the valence band's top"}, "structure": {"cell": {"a": 5.797, "b": 8.96, "c": 6.419}, "sites": [["Zn", "4c", 0, 0.3383, 0.25], ["In", "4a", 0, 0, 0], ["Ga", "4c", 0, 0.6536, 0.25], ["O", "8f", 0, 0.2367, 0.5119], ["O", "8g", 0.2389, 0.5086, 0.25]], "relaxed_in": "r²SCAN", "starting_structure": "a calculated one from the Alexandria database"}, "ground_state": {"method": "r²SCAN", "program": "dft", "energy_above_hull_meV_per_atom": 62, "magnetic_order": "none"}, "notes_on_the_results": {"notes": ["The same calculation in plain r²SCAN gives a mean of 528.72 eV. Part of that difference is the core's own, and alike in all of the element's crystals.", "The remaining notes are on the crystal's structure and ground state.", "Another structure of this formula, one from the Materials Project in space group R3m, lies 40 meV per atom below the crystal."]}, "run_times": {"this_property": ["HSE06 single point (14 atoms, 64 k-points): 19 s on 16 vCPUs (AMD EPYC).", "r²SCAN DFPT permittivity and Born charges with their ground state (14 atoms, 128 k-points, further k-points of its own for the field's response): 38 s on 16 vCPUs (AMD EPYC).", "pydefect, image-charge correction: 2 s on 4 vCPUs (AMD EPYC).", "HSE06 ΔSCF core-level binding energy from a ground state and a spin-polarised core-hole run, 2 runs (56 atoms, 16 k-points): 15 to 16 min each on 32 vCPUs (AMD EPYC).", "r²SCAN single point (14 atoms, 64 k-points): 7 s on 4 vCPUs (AMD EPYC).", "r²SCAN ΔSCF core-level binding energy from a ground state and a spin-polarised core-hole run, 2 runs (56 atoms, 16 k-points): 74 to 88 s each on 16 vCPUs (AMD EPYC).", "Together these used 18 vCPU-hours."]}}